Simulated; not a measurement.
{"formula": "Na3CrH7", "space_group": "Cm", "property": "effective masses", "method": {"name": "r²SCAN without spin–orbit coupling or phonons, as the bare bands' conductivity masses, averaged over each edge's carriers at 300 K", "program": "The DFT code and BoltzTraP2 26.3.1", "known_error": "We have no test on magnets or on bands as narrow as its holes', whose masses depend strongly on the functional, and whose real carriers often hop as small polarons."}, "notes": ["A carrier's mass is the harmonic mean over directions.", "The distance to the next band is the least at one k-point, among the states within 0.1 eV of the edge.", "The moments are held in their order, which a real crystal may have lost at 300 K. Another order, even of nearly the same energy, can halve or double a heavy mass.", "Values are capped at 50 mₑ. A heavier mass is only rough, and the interpolation's noise can make it far too light.", "The remaining notes are on the crystal's structure and ground state.", "r²SCAN can choose the wrong magnetic order, or give one to a crystal that really has none."], "caution": "The crystal's structure or ground state is in some doubt; see the notes after the results.", "structure": {"cell": {"a": 7.519, "b": 7.734, "c": 5.337, "beta": 133.93}, "sites": [["Na", "2a", 0, 0, 0], ["Na", "4b", 0.0214, 0.2566, 0.5096], ["Cr", "2a", 0.5173, 0, 0.9888], ["H", "2a", 0.259, 0, 0.9118], ["H", "2a", 0.3348, 0, 0.5474], ["H", "2a", 0.7008, 0, 0.4322], ["H", "4b", 0.2159, 0.3818, 0.0313], ["H", "4b", 0.4514, 0.2071, 0.9722]], "relaxed_in": "r²SCAN", "starting_structure": "a calculated one from the Alexandria database"}, "values": {"electron_mass_mₑ": 1.5, "electron_masses_by_direction_mₑ": {"at 18° from a": 0.96, "at 18° from the normal to the ab plane": 1.1, "along b": "over 50"}, "electron_density_of_states_mass_mₑ": 2.8, "effective_density_of_conduction_states_at_300_K_per_cm3": 1.2e+20, "distance_to_the_next_conduction_band_of_its_spin_eV": 0.37, "hole_mass_mₑ": 27, "hole_masses_by_direction_mₑ": {"at 15° from the normal to the ab plane": 16, "at 15° from a": 21, "along b": "over 50"}, "hole_density_of_states_mass_mₑ": 20, "effective_density_of_valence_states_at_300_K_per_cm3": 2.2e+21, "distance_to_the_next_valence_band_of_its_spin_eV": 0.0}, "ground_state": {"method": "r²SCAN", "program": "dft", "energy_above_hull_meV_per_atom": 34, "magnetic_order": "antiferromagnetic"}, "notes_on_the_results": {"notes": ["Electrons: 0.96 mₑ at 18° from a, 1.06 at 18° from the normal to the ab plane and 170 along b, with a harmonic mean of 1.51. Their density-of-states mass, with all bands and valleys, is 2.78 mₑ. At the edge's own wavevector, the next band of its spin lies 0.50 eV higher. Among the states within 0.1 eV of the edge, that vertical distance falls to about 0.37 eV.", "Holes: 16.5 mₑ at 15° from the normal to the ab plane, 21.0 at 15° from a and 320 along b, with a harmonic mean of 27.0. Their density-of-states mass, with all bands and valleys, is 19.6 mₑ. At the edge's own wavevector, the next band of its spin lies 0.09 eV lower. Among the states within 0.1 eV of the edge, that vertical distance falls to zero.", "The magnetic cell is twice as large as the crystal's primitive cell. That folds the bands, so the next band can be the same one, brought from another wavevector.", "The remaining notes are on the crystal's structure and ground state.", "Another structure of this formula, one built by analogy with a form of Na₃RuH₇, in space group P4_2/mnm, lies 18 meV per atom below the crystal.", "Without a U, the gap in r²SCAN of a compound with moments on an open d shell can be several times too narrow."]}, "run_times": {"this_property": ["r²SCAN single point with band energies, 5 runs (22 atoms, 180 k-points, spin-polarised): from 29 s (bands at 78 k-points) to 77 s (bands at 300 k-points) on 16 vCPUs (Intel Xeon), summing to 4.2 min.", "BoltzTraP2, band interpolation and Boltzmann transport (22 atoms, 8 bands, 594 irreducible k-points): 6 s on 4 vCPUs (AMD EPYC).", "Together these used 68 vCPU-minutes."]}}